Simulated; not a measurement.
{"formula": "Bi2PoSe2", "space_group": "R3m", "property": "effective masses", "method": {"name": "r²SCAN+rVV10 without spin–orbit coupling or phonons, as the bare bands' conductivity masses, averaged over each edge's carriers at 300 K", "program": "The DFT code and BoltzTraP2 26.3.1", "known_error": "In our tests on two lead chalcogenides, of whose gaps spin–orbit coupling takes much, masses without it were about four times the measured ones or more."}, "notes": ["A carrier's mass is the harmonic mean over directions.", "The distance to the next band is the least at one k-point, among the states within 0.1 eV of the edge.", "The remaining notes are on the crystal's structure and ground state.", "Rough estimates, from structures that learned potentials relaxed, put some other structures of this formula higher, and DFT didn't calculate them.", "Nearly all the compounds of Po from which the hull is built are copies of like elements' compounds, so a missing competing phase is likelier than usual.", "Without spin–orbit coupling, the gap in r²SCAN+rVV10 of a compound of Pb, Bi or Po can be far wider than the real one, as it is in PbTe and Bi₂Te₃.", "With spin–orbit coupling a gap in r²SCAN+rVV10 is usually too narrow, so it needn't be nearer the real one than the gap without."], "caution": "Some of these results are doubtful; see the notes after them.", "values": {"electron_mass_mₑ": 0.18, "electron_masses_by_direction_mₑ": {"in the ab plane": 0.15, "along c": 0.26}, "electron_density_of_states_mass_mₑ": 0.17, "effective_density_of_conduction_states_at_300_K_per_cm3": 1.7e+18, "conduction_bottom_at": "Γ", "distance_to_the_next_conduction_band_eV": 0.87, "hole_mass_mₑ": 0.31, "hole_masses_by_direction_mₑ": {"in the ab plane": 0.28, "along c": 0.4}, "hole_density_of_states_mass_mₑ": 0.37, "effective_density_of_valence_states_at_300_K_per_cm3": 5.7e+18, "valence_top_at": "Γ", "distance_to_the_next_valence_band_eV": 0.48}, "structure": {"cell": {"a": 4.258, "c": 29.902}, "sites": [["Bi", "3a", 0, 0, 0], ["Bi", "3a", 0, 0, 0.2078], ["Po", "3a", 0, 0, 0.3959], ["Se", "3a", 0, 0, 0.6017], ["Se", "3a", 0, 0, 0.8235]], "relaxed_in": "r²SCAN+rVV10", "starting_structure": "a guess, made by putting other elements into another crystal's structure, with its cell estimated from like compounds, by learned potentials and a fit to DFT's volumes"}, "ground_state": {"method": "r²SCAN+rVV10", "program": "dft", "energy_above_hull_meV_per_atom": 0, "magnetic_order": "none"}, "notes_on_the_results": {"notes": ["Spin–orbit coupling, which is left out, takes much of HSE06's gap, so the real masses may be far from these, and even several times lighter.", "With spin–orbit coupling HSE06 leaves little or no gap, so the real crystal may be a semimetal without these band edges."]}, "run_times": {"this_property": ["r²SCAN+rVV10 single point with band energies (5 atoms, 200 k-points, bands at 49 k-points): 46 s on 4 vCPUs (Intel Xeon).", "r²SCAN+rVV10 single point with band energies, 5 runs (5 atoms, 200 k-points): from 21 s (bands at 262 k-points) to 41 s (bands at 320 k-points) on 16 vCPUs (Intel Xeon), summing to 2.4 min.", "BoltzTraP2, band interpolation and Boltzmann transport (5 atoms, 3 bands, 770 irreducible k-points): 32 s on 4 vCPUs (Intel Xeon).", "Together these used 43 vCPU-minutes."]}}